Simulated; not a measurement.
{"material": "amorphous Hf₀.₆Mg₀.₄O₁.₆ on monolayer MoTe₂", "family": "amorphous insulators on monolayer channels", "design": {"channel": "MoTe2", "host": "Hf", "guest": "Mg", "share": 0.4, "nitrogen": 0}, "what": "one cell of amorphous Hf₀.₆Mg₀.₄O₁.₆", "formula": "Hf24Mg16O64", "method": "Quenched from the melt with the learned potential PET-MAD, which also gave the vibrations, and relaxed with its cell in r²SCAN (our DFT code). The gap with vibrations is from one snapshot, so its difference from the gap at rest is noisy. A gap is at Γ. It passes over one filled level for every 20 anions, and up to as many empty ones that are spread over fewer than ten atoms. The optical permittivity is from r²SCAN in VASP.", "check_against_measurements": {"summary": "This method failed its check, against 20 barriers for holes by photoemission on MoS₂ and WS₂ of one or more layers. A change of insulator was 1.31 eV off (root mean square), where 0.5 was allowed and predicting no change gives 1.28. The values were 1.0 eV off, and the worst, one each of TiO₂ and ZnO, 2.5 eV. Three changes of channel on silica were 0.95 eV off, against 0.57. Six conduction edges by internal photoemission were from 0.4 eV too low to 1.4 eV too high. These figures are from before hydrogen was tethered to the anions in the melt. The channel's gap, which the barrier for electrons subtracts, is unchecked, as are the density, the permittivity and the bonds.", "properties": {}}, "caveats": ["By our own rule, a cell is partly crystallised if its cations' strongest Bragg peak is over half a perfect crystal's. Glassy ones have 0.15 to 0.4 of it, and some lie between.", "The hybrid's gaps of these glasses can miss those of real films by about 2 eV either way. Silica's is 9.9 eV against a measured 8.9 (Afanas'ev and Stesmans, 2000)."], "quench_ps": 14.4, "partly_crystallised": false, "density_g_cm3": 7.094, "optical_permittivity_zz": 3.621, "gap_ev": {"r2scan": 4.65, "hse06": 5.66, "dielectric_dependent_pbe0": 6.647, "dielectric_dependent_pbe0_with_vibrations": 6.267}, "cations": {"Hf": {"anions_around": 5.875, "median_bond_angstrom": 2.082}, "Mg": {"anions_around": 4.812, "median_bond_angstrom": 2.032}}, "largest_force_left_ev_angstrom": 0.048, "structure_from_learned_potential": {"lattice_angstrom": [[11.025, 0.0, 0.0], [0.0, 11.025, 0.0], [0.0, 0.0, 11.025]], "sites_fractional": [["O", 0.3468, 0.8212, 0.6894], ["Hf", 0.5278, 0.4561, 0.7779], ["Hf", 0.7523, 0.8047, 0.0043], ["O", 0.0408, 0.9748, 0.3007], ["Hf", 0.2769, 0.6879, 0.0557], ["O", 0.9431, 0.591, 0.8293], ["O", 0.3605, 0.3792, 0.7437], ["Hf", 0.9344, 0.4171, 0.7663], ["O", 0.8779, 0.6939, 0.3163], ["O", 0.601, 0.8922, 0.7079], ["Hf", 0.3502, 0.4039, 0.5482], ["O", 0.8995, 0.3437, 0.9341], ["O", 0.1284, 0.4161, 0.0537], ["O", 0.966, 0.29, 0.6306], ["Mg", 0.1167, 0.2101, 0.7055], ["Hf", 0.272, 0.9387, 0.7938], ["O", 0.2677, 0.2457, 0.9231], ["O", 0.1103, 0.3872, 0.7857], ["Hf", 0.7822, 0.8476, 0.2988], ["O", 0.9192, 0.478, 0.1931], ["O", 0.5459, 0.5617, 0.2374], ["Hf", 0.6248, 0.0553, 0.8124], ["O", 0.0786, 0.7386, 0.4712], ["Mg", 0.3892, 0.2015, 0.8032], ["O", 0.4254, 0.0336, 0.8695], ["O", 0.7421, 0.4688, 0.3711], ["O", 0.8203, 0.2248, 0.1752], ["O", 0.2703, 0.0992, 0.6956], ["O", 0.0607, 0.0898, 0.8323], ["O", 0.7162, 0.4394, 0.7597], ["Hf", 0.7086, 0.4695, 0.5548], ["Mg", 0.5289, 0.7757, 0.8272], ["Mg", 0.8593, 0.1608, 0.5731], ["O", 0.8751, 0.681, 0.0704], ["O", 0.4074, 0.7958, 0.1522], ["O", 0.2545, 0.0097, 0.0562], ["O", 0.1961, 0.6225, 0.8887], ["Mg", 0.7979, 0.6489, 0.7419], ["O", 0.6268, 0.8209, 0.3979], ["Hf", 0.5082, 0.7266, 0.2857], ["Mg", 0.7189, 0.3354, 0.9406], ["O", 0.6927, 0.1571, 0.9424], ["O", 0.2704, 0.5677, 0.5901], ["O", 0.8982, 0.8705, 0.9144], ["O", 0.5981, 0.3107, 0.2204], ["Mg", 0.5713, 0.1665, 0.541], ["Hf", 0.9774, 0.3263, 0.1067], ["O", 0.4308, 0.2521, 0.4651], ["Mg", 0.926, 0.0895, 0.2301], ["Hf", 0.0436, 0.9157, 0.4672], ["Hf", 0.0269, 0.7253, 0.9115], ["O", 0.3762, 0.3171, 0.1774], ["Hf", 0.4253, 0.9556, 0.0408], ["Mg", 0.9405, 0.6253, 0.4781], ["O", 0.0071, 0.0385, 0.5979], ["Hf", 0.2368, 0.4186, 0.9102], ["O", 0.8696, 0.8093, 0.6708], ["O", 0.7186, 0.2846, 0.532], ["Mg", 0.1731, 0.0565, 0.2097], ["Mg", 0.6902, 0.1026, 0.1084], ["O", 0.0963, 0.3143, 0.2733], ["O", 0.457, 0.0197, 0.5206], ["O", 0.1994, 0.2727, 0.5394], ["O", 0.6891, 0.6633, 0.5878], ["Mg", 0.232, 0.4202, 0.2145], ["Hf", 0.2164, 0.6189, 0.4185], ["O", 0.6311, 0.1373, 0.3669], ["O", 0.8397, 0.9207, 0.4542], ["Hf", 0.0503, 0.3281, 0.4424], ["O", 0.5477, 0.1852, 0.7181], ["O", 0.9085, 0.2088, 0.3993], ["Hf", 0.462, 0.1912, 0.2794], ["Hf", 0.7407, 0.2773, 0.3371], ["Mg", 0.1499, 0.1299, 0.9757], ["Hf", 0.7149, 0.841, 0.5806], ["Hf", 0.9473, 0.9688, 0.7607], ["Hf", 0.508, 0.4279, 0.1078], ["O", 0.1074, 0.7513, 0.0697], ["O", 0.3019, 0.4583, 0.3838], ["O", 0.0598, 0.5048, 0.4349], ["O", 0.526, 0.4566, 0.587], ["Hf", 0.3034, 0.1061, 0.5044], ["O", 0.2206, 0.9441, 0.4937], ["O", 0.7985, 0.9656, 0.1641], ["Mg", 0.2977, 0.6563, 0.7402], ["O", 0.46, 0.6137, 0.8023], ["O", 0.5154, 0.0678, 0.1528], ["O", 0.6735, 0.7468, 0.175], ["O", 0.3743, 0.7271, 0.4077], ["Hf", 0.7609, 0.5665, 0.1954], ["O", 0.7861, 0.0528, 0.7082], ["O", 0.5278, 0.3634, 0.9347], ["O", 0.3547, 0.5223, 0.0427], ["O", 0.6914, 0.7056, 0.8741], ["Mg", 0.0168, 0.6403, 0.1883], ["O", 0.2999, 0.1083, 0.3182], ["O", 0.6912, 0.4709, 0.0643], ["Mg", 0.3816, 0.86, 0.5233], ["O", 0.1988, 0.613, 0.2284], ["O", 0.3517, 0.8138, 0.9279], ["O", 0.1068, 0.8484, 0.7953], ["O", 0.6037, 0.9161, 0.9641], ["O", 0.0463, 0.1511, 0.1118], ["O", 0.8763, 0.5235, 0.6102]]}, "structure_after_r2scan": {"lattice_angstrom": [[11.053, -0.111, 0.0], [-0.111, 11.013, -0.062], [0.0, -0.062, 10.956]], "sites_fractional": [["O", 0.3337, 0.8265, 0.689], ["Hf", 0.5274, 0.4603, 0.7772], ["Hf", 0.7511, 0.8059, 0.0062], ["O", 0.0341, 0.9677, 0.2979], ["Hf", 0.2773, 0.6876, 0.0568], ["O", 0.9456, 0.5913, 0.8311], ["O", 0.3626, 0.3766, 0.7411], ["Hf", 0.938, 0.4164, 0.7674], ["O", 0.8788, 0.6967, 0.3198], ["O", 0.5963, 0.8876, 0.7054], ["Hf", 0.3507, 0.405, 0.5477], ["O", 0.8973, 0.3433, 0.9324], ["O", 0.1308, 0.4109, 0.0511], ["O", 0.9649, 0.2876, 0.6295], ["Mg", 0.1154, 0.2067, 0.7026], ["Hf", 0.2688, 0.943, 0.8004], ["O", 0.2729, 0.2479, 0.9243], ["O", 0.1121, 0.3859, 0.7858], ["Hf", 0.7855, 0.8501, 0.2999], ["O", 0.9212, 0.4823, 0.1876], ["O", 0.5461, 0.5611, 0.2419], ["Hf", 0.6234, 0.0542, 0.8094], ["O", 0.0808, 0.7379, 0.4717], ["Mg", 0.3937, 0.2029, 0.8041], ["O", 0.4296, 0.0344, 0.8688], ["O", 0.7455, 0.4679, 0.3701], ["O", 0.8216, 0.2259, 0.174], ["O", 0.2709, 0.0985, 0.6959], ["O", 0.0605, 0.0924, 0.8339], ["O", 0.7142, 0.4417, 0.7598], ["Hf", 0.7096, 0.468, 0.5553], ["Mg", 0.5302, 0.7745, 0.8317], ["Mg", 0.8591, 0.1544, 0.57], ["O", 0.8787, 0.6873, 0.0703], ["O", 0.41, 0.7969, 0.1541], ["O", 0.2535, 0.0057, 0.0441], ["O", 0.1937, 0.6225, 0.8933], ["Mg", 0.8002, 0.6457, 0.7431], ["O", 0.6303, 0.82, 0.3999], ["Hf", 0.5099, 0.7268, 0.2875], ["Mg", 0.716, 0.3375, 0.9367], ["O", 0.6901, 0.1574, 0.9413], ["O", 0.2712, 0.5671, 0.5923], ["O", 0.8959, 0.8729, 0.916], ["O", 0.5993, 0.3089, 0.2166], ["Mg", 0.5706, 0.1666, 0.5384], ["Hf", 0.977, 0.3264, 0.1065], ["O", 0.4306, 0.2531, 0.4634], ["Mg", 0.9263, 0.0912, 0.2308], ["Hf", 0.043, 0.9133, 0.4669], ["Hf", 0.0237, 0.7285, 0.9192], ["O", 0.376, 0.3184, 0.1795], ["Hf", 0.4268, 0.954, 0.0399], ["Mg", 0.9413, 0.6248, 0.4813], ["O", 0.0126, 0.0388, 0.599], ["Hf", 0.2405, 0.4193, 0.9093], ["O", 0.8742, 0.8068, 0.6686], ["O", 0.7197, 0.2839, 0.5311], ["Mg", 0.1704, 0.0439, 0.2036], ["Mg", 0.6888, 0.1051, 0.1085], ["O", 0.0895, 0.3194, 0.2729], ["O", 0.4546, 0.0226, 0.517], ["O", 0.1987, 0.2714, 0.538], ["O", 0.6922, 0.6609, 0.5876], ["Mg", 0.2311, 0.4192, 0.2138], ["Hf", 0.2173, 0.6177, 0.4208], ["O", 0.6289, 0.1374, 0.3639], ["O", 0.8387, 0.9261, 0.4576], ["Hf", 0.0491, 0.3274, 0.4446], ["O", 0.551, 0.1847, 0.7165], ["O", 0.907, 0.2045, 0.3972], ["Hf", 0.4598, 0.1915, 0.2779], ["Hf", 0.7403, 0.2768, 0.3361], ["Mg", 0.1519, 0.1354, 0.9766], ["Hf", 0.7167, 0.8391, 0.5827], ["Hf", 0.9487, 0.9679, 0.7625], ["Hf", 0.508, 0.4282, 0.1091], ["O", 0.1115, 0.7564, 0.075], ["O", 0.2995, 0.4577, 0.3835], ["O", 0.0589, 0.504, 0.439], ["O", 0.5269, 0.4577, 0.5856], ["Hf", 0.3016, 0.1063, 0.5021], ["O", 0.2194, 0.9442, 0.4847], ["O", 0.795, 0.9679, 0.1645], ["Mg", 0.2938, 0.6614, 0.7428], ["O", 0.4554, 0.6151, 0.8013], ["O", 0.5141, 0.0684, 0.1516], ["O", 0.6762, 0.7454, 0.1764], ["O", 0.3756, 0.7273, 0.4091], ["Hf", 0.7631, 0.5664, 0.197], ["O", 0.7859, 0.0459, 0.7059], ["O", 0.5259, 0.3648, 0.9326], ["O", 0.3571, 0.5235, 0.0448], ["O", 0.6919, 0.7038, 0.8743], ["Mg", 0.0186, 0.6455, 0.1928], ["O", 0.2959, 0.1074, 0.313], ["O", 0.6913, 0.4728, 0.064], ["Mg", 0.3798, 0.8625, 0.5252], ["O", 0.1982, 0.6117, 0.2294], ["O", 0.3545, 0.8108, 0.9268], ["O", 0.1033, 0.851, 0.8012], ["O", 0.6027, 0.9129, 0.9638], ["O", 0.0479, 0.1501, 0.1132], ["O", 0.8773, 0.5208, 0.6118]]}, "run_times": ["r²SCAN and HSE06 on the channel in our DFT code, 2 runs (3 to 12 atoms): 17 to 235 s each on 16 vCPUs (AMD EPYC, Intel Xeon).", "melt, quench and vibrations of the glass with PET-MAD, 6 runs (104 atoms): 1,534 to 2,556 s each on 4 vCPUs (AMD EPYC).", "r²SCAN relaxation of the glass in our DFT code, 6 runs (104 atoms): 89 to 651 s each on 16 vCPUs (AMD EPYC, Intel Xeon).", "levels of the glass in our DFT code, once with HSE06 and twice with dielectric-dependent PBE0, 6 runs (104 atoms): 507 to 1,567 s each on 16 vCPUs (AMD EPYC, Intel Xeon).", "melt and quench of the film with PET-MAD, 16 runs (160 atoms): 1,097 to 3,594 s each on 4 vCPUs (AMD EPYC, Intel Xeon).", "relaxation of the sheet on the film with PET-MAD and D3, 16 runs (196 atoms): 483 to 743 s each on 4 vCPUs (AMD EPYC).", "r²SCAN+rVV10 relaxation of the stack in our DFT code, 16 runs (196 atoms): 129 to 332 s each on 16 vCPUs (AMD EPYC, Intel Xeon)."]}